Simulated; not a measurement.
{"material": "Fm-3m MgO(100) on I4₁/amd Mo₂N(001)", "what": "A dielectric film's permittivity, and the inverse capacitance of its ideal interface, calculated in r²SCAN+rVV10", "check_against_measurements": "The interface capacitance from this method failed its check against measurements, so it is only an ideal, abrupt interface's and shouldn't be taken for a real device's. On six measured capacitors it did worse than guessing, being about 60 m²/F too low for two of amorphous Al₂O₃, for which sapphire stood in, and from 7 too low to 9 too high for the others. The permittivities were far better than guessing, but also missed the bars that were set beforehand: the static one through a few crystals with soft modes, and the electronic one narrowly.", "cell": {"method": "Both lattices are from r²SCAN+rVV10 in VASP, and the electrode is strained to fit the film. This is the pair's smallest fit, whose faces needn't be those that would grow. The learned potential PET-MAD, with D3's dispersion, relaxed 32 placings and chose the endings and how the two lie. r²SCAN+rVV10 in our DFT code then relaxed the stack to 0.01 eV/Å, within any symmetry that it nearly had, and with the electrode's last 3 Å held where that potential left it. The DFT runs have no spin. It wasn't searched for unstable modes, and nothing tests whether the two would react.", "film": {"bulk_lattice_lengths_A": [4.185, 4.185, 4.185], "atoms": 44, "thickness_between_outer_atoms_A": 21.1, "plane_at_the_interface_before_relaxing": "2 Mg and 2 O"}, "electrode": {"bulk_lattice_lengths_A": [4.255, 4.255, 7.913], "atoms": 18, "thickness_between_outer_atoms_A": 10.6, "plane_at_the_interface_before_relaxing": "2 Mo and 1 N", "strain_in_the_plane": "−1.7% and −1.7%"}, "shortest_distance_across": "2.09 Å, from the electrode's N to the film's Mg"}, "definitions": "The permittivity is along the film's normal. For a film of thickness t, 1/C per area is t/(ε ε₀) plus this one interface's inverse capacitance, and a capacitor's other interface adds its own. t counts from where the film would begin if all its atoms had the density of its middle, and each Å by which that plane is moved into the film adds 11.29/ε m²/F. A negative value only means that the film acts thinner than t. The added oxide thickness is the same quantity in Å of SiO₂. The electrode's imperfect screening is included. A small part of that, the Fermi level's rise within its bands, was worked out from its levels outside the program. Here t counts from 1.01 Å above the electrode's highest atom. Our DFT code's own output counts t from the input's dielectric_boundary, midway between the two sides, and lacks that small part, so it prints another value.", "with_relaxed_ions": {"method": "r²SCAN+rVV10, with holes drawn in by a charged sheet over the film. The ions relax in its field, at 0 K, with the film free along its normal and in shear but clamped in its plane. Constant forces cancel those that the first relaxation left.", "program": "our DFT code", "no_value": "The gate changed the filling of the film's own levels by more than our limit, which is 2% of the added carriers. That says nothing of a real stack's leakage, since this functional's gaps are too narrow and the levels may belong to the film's cut faces."}, "with_frozen_ions": {"method": "r²SCAN+rVV10, on 6×6 k-points with 0.15 eV of Gaussian smearing. A charged sheet over the film draws in 3×10¹² holes per cm², and the values come from a straight line through the potential's change in the film. The ions are frozen. Electrons were tried first, with frozen ions, and gave no value.", "program": "Our DFT code (PAW, 500 eV)", "known_error": "The permittivity was 5% too high on average, against 36 measured crystals. This inverse capacitance wasn't compared with measurements. A k-mesh twice as fine moved it by up to 0.3 m²/F on ten electrodes. VASP repeated it within 0.5 on five of the six stacks that had a value in both codes.", "warnings": ["Some of these results are doubtful; see the notes after them."], "errors_from_the_lines_bend_and_any_leak_alone": {"permittivity": 0.0009, "inverse_capacitance_m2_per_F": 0.01}, "electronic_permittivity": 3.16, "inverse_interface_capacitance_m2_per_F": 0.6, "added_oxide_thickness_A": 0.2, "notes_on_the_results": {"warnings": ["The gate stack's results may be far off because 0.8% of the carriers leaked into the film. Try fewer carriers or a smaller smearing width. If the film atoms closest to the channel are conducting, move dielectric_boundary past them."]}}, "bulk_crystal": {"method": "The dielectric response of the film's bulk crystal in r²SCAN+rVV10, along the film's normal, at 0 K and in a fixed cell", "program": "our DFT code", "known_error": "Against measurements, the electronic value was 5% too high on average (41 crystals). The static one was a median of 5% off (43), but up to 60% too high where a mode is soft, and over three times too high in rutile.", "pressure_at_this_lattice_GPa": 1.3, "static_permittivity": 9.38, "electronic_permittivity": 3.01}, "structure": {"about": "As relaxed above. The first 44 atoms are the film's.", "cell_in_the_plane_A": [[2.959, 2.959], [-2.959, 2.959]], "symbols": "Mg O Mg O Mg O Mg O Mg O Mg O Mg O Mg O Mg O Mg O Mg O Mg O Mg O Mg O Mg O Mg O Mg O Mg O Mg O Mg O Mg O Mg O Mo N Mo Mo N Mo Mo N Mo Mo N Mo Mo N Mo Mo N Mo", "positions_A": "3.01 2.92 39.66; 1.53 1.44 39.70; 1.53 1.44 37.58; 0.05 2.92 37.57; 3.01 2.92 35.47; 1.53 1.44 35.48; 1.53 1.44 33.37; 0.05 -0.04 33.37; 3.01 2.92 31.27; 1.53 1.44 31.27; 1.53 1.44 29.17; 0.05 2.91 29.17; 0.05 -0.04 27.07; 1.53 1.43 27.07; 1.53 1.43 24.97; 0.05 2.91 24.97; -2.91 2.91 22.87; -1.43 4.39 22.87; -1.43 4.39 20.77; -2.91 2.91 20.78; -2.91 2.91 18.70; -1.43 4.39 18.67; 0.05 2.92 39.66; 1.53 4.40 39.70; 1.53 4.40 37.58; 3.01 2.92 37.57; 0.05 2.92 35.47; 1.53 4.40 35.48; -1.43 1.44 33.37; 0.05 2.92 33.37; 0.05 2.92 31.27; -1.43 1.44 31.27; -1.43 1.44 29.17; -2.91 2.91 29.17; 0.05 2.91 27.07; -1.43 1.43 27.07; 1.53 4.39 24.97; 3.01 2.91 24.97; 0.05 2.91 22.87; 1.53 4.39 22.87; -1.43 1.43 20.77; 0.05 2.91 20.76; 0.05 2.91 18.61; -1.43 1.43 18.68; -2.92 2.93 6.33; -1.45 1.46 6.00; 0.14 2.83 6.36; -1.41 4.37 8.11; -2.87 2.87 8.34; -1.40 1.41 8.23; 0.07 2.89 10.37; -1.41 4.37 10.24; -2.89 2.89 10.51; -1.41 1.42 12.19; 0.06 2.90 12.51; -1.42 4.38 12.35; -2.90 2.90 14.50; -1.42 1.42 14.29; 0.05 2.91 14.65; -1.43 4.39 16.32; 0.05 -0.05 16.61; 1.53 4.39 16.39"}, "run_times": ["structure search with the learned potential PET-MAD and D3 (62 atoms): 99 s on 16 vCPUs (AMD EPYC).", "r²SCAN+rVV10 relaxation of the stack in our DFT code (62 atoms): 164 s on 16 vCPUs (AMD EPYC).", "r²SCAN+rVV10 gating of the stack with frozen ions in our DFT code, 2 runs (62 atoms): 211 to 228 s each on 16 vCPUs (AMD EPYC).", "r²SCAN+rVV10 gating of the stack with relaxed ions in our DFT code (62 atoms): 664 s on 16 vCPUs (AMD EPYC).", "r²SCAN+rVV10 dielectric response of the bulk crystal in our DFT code (2 atoms): 12 s on 16 vCPUs (AMD EPYC)."]}